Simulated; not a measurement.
{"formula": "Ag2Zn4Al5", "space_group": "Pbam", "property": "orbital make-up of the electronic states", "method": {"name": "r²SCAN, with Löwdin's projections of the states", "program": "our DFT code", "known_error": "In our tests on 61 crystals, our DFT code and VASP agreed within 0.05 eV on a centre and 1 point on a share nine times in ten, but another choice of orbitals often changes a share by 10 to 60% of itself, and typically moves a centre by 0.1 eV, or by 0.3 for an early metal's d and 0.7 for a metal's p."}, "notes": ["Our DFT code projects the states on free atoms' orbitals, made orthogonal by Löwdin's method, and our own script averages over energy, so counts and shares are approximate.", "A shell's centre is the mean energy of the middle 80% of its filled states, over all its element's atoms, and its marks are the means around their 10% and 90% points. Its count includes its share of the bonds, so a formally empty shell has one too.", "In our tests against measurement (in arXiv:1505.05245 and arXiv:2007.11150), r²SCAN put the d states of Zn and Cd 1.6 to 3.2 eV too high.", "Energies are from the Fermi level, and states are counted down to −12 eV, or −17 for Zn 3d and Al 3p. A shell may have gaps between its marks, so its centre is a mean and needn't be a level. Weight in a distant band can pull a mark far out, and the centre too.", "Densities of states are of both spins, and are converged to about 5%, except beside narrow peaks and in dips. Those at the Fermi level are averaged over about 0.1 eV, so beside a steep edge they take in its tail."], "caution": "Some of these results are doubtful; see the notes after them.", "structure": {"cell": {"a": 6.129, "b": 14.905, "c": 3.884}, "sites": [["Ag", "4g", 0.0271, 0.2865, 0], ["Zn", "4g", 0.0987, 0.8822, 0], ["Zn", "4g", 0.1975, 0.5466, 0], ["Al", "2b", 0, 0, 0.5], ["Al", "4h", 0.095, 0.4156, 0.5], ["Al", "4h", 0.1956, 0.1765, 0.5]], "relaxed_in": "r²SCAN", "starting_structure": "a calculated one from the Alexandria database"}, "values": {"filled_shells": {"Ag 4d": {"electrons_per_atom": 9.7, "centre_eV": -5.86, "lower_mark_eV": -6.8, "upper_mark_eV": -4.8}, "Zn 3d": {"electrons_per_atom": 9.9, "centre_eV": -8.01, "lower_mark_eV": -8.4, "upper_mark_eV": -7.5}, "Al 3p": {"electrons_per_atom": 2.6, "centre_eV": -4.2, "lower_mark_eV": -8.5, "upper_mark_eV": -0.9}}, "states_at_the_fermi_level_per_eV_per_atom": 0.27, "mean_states_per_eV_per_atom_in_ranges_from_the_fermi_level": {"−1.5 to 0 eV": 0.31, "−0.3 to 0 eV": 0.29, "0 to 0.3 eV": 0.27, "0 to 1.5 eV": 0.33}, "shares_at_the_fermi_level_percent": {"Al 3p": 45, "Ag 4d": 4, "Zn 3d": 2, "the rest": 50}, "states_at_the_fermi_level_per_eV_per_atom_of_its_element": {"Ag 4d": 0.053, "Zn 3d": 0.011, "Al 3p": 0.26}}, "ground_state": {"method": "r²SCAN", "program": "our DFT code", "energy_above_hull_meV_per_atom": 96, "magnetic_order": "none"}, "notes_on_the_results": {"notes": ["Within 1.5 eV of the Fermi level the density of states, per eV and atom and averaged over about 0.1 eV, is highest (0.37) at +1.30 eV. Within 1.5 eV of the Fermi level it is lowest (0.26) at +0.15 eV.", "The rest of the states lies in shells that aren't named, such as most elements' outer s, or in no orbital, as between the atoms. At the Fermi level it is so large that the named shells are a poor description. Most metals' empty p shells aren't projected on, so their neighbours' counts and shares take in part of that weight."]}, "run_times": {"this_property": ["Our DFT code, r²SCAN single point with density of states (22 atoms, 162 k-points, 935-point k-mesh for the density of states): 74 s on 16 vCPUs (Intel Xeon)."]}}